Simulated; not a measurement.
{"formula": "NdB4", "space_group": "P4/mbm", "property": "relaxed structure and ground state", "method": {"name": "AM05", "program": "VASP 6.6.1", "in_general": "The crystal is relaxed with density functional theory in VASP, a plane-wave PAW code, using AM05, a GGA functional, with spin. DFT starts from a learned potential's guess (PET-MAD or PET-OMat) where that lies near the starting structure, and from the starting structure too where the guess goes far. A few collinear magnetic orders are tried wherever a moment survives, and the relaxation keeps the starting symmetry unless such an order lowers it. All this is at 0 K, for perfectly ordered crystals, without zero-point energy, spin–orbit coupling, a Hubbard U or long-range dispersion forces. VASP gives the energies, forces and stresses, and our own optimiser moves the atoms and the cell, with the stress corrected for the finite cutoff.", "caveats": ["Holding 4f in the core can leave false steps in formation energy against La and Lu, which keep it in the valence. We haven't measured them in AM05. A frozen 4f shell overstates the lanthanides' contraction. In our r²SCAN tests against measured cells, insulators' volumes were typically 2% too large with Pr or Nd and 1 to 2% too small with Dy to Tm, against 0.5% too large with Y, La or Lu.", "Our PAW files hold the 4f electrons of Nd in the core, as those of a trivalent ion, so its 4f moments and levels are left out unless a method treats that shell by name."]}, "notes": ["Nd is calculated as trivalent, with its 4f electrons held in the core, so their moment and levels are left out.", "Holding 4f in the core can leave false steps in formation energy against La and Lu, which keep it in the valence. We haven't measured them in AM05. A frozen 4f shell overstates the lanthanides' contraction. In our r²SCAN tests against measured cells, insulators' volumes were typically 2% too large with Pr or Nd and 1 to 2% too small with Dy to Tm, against 0.5% too large with Y, La or Lu."], "values": {"volume_Å3_per_atom": 10.54, "density_g_per_cm3": 5.91, "formation_energy_eV_per_atom": -0.584, "band_gap_eV": 0.0, "magnetic_order_without_4f_moments": "none"}, "structure": {"cell": {"a": 7.186, "c": 4.083}, "sites": [["Nd", "4g", 0.1838, 0.6838, 0], ["B", "4e", 0, 0, 0.2047], ["B", "4h", 0.4122, 0.9122, 0.5], ["B", "8j", 0.039, 0.1746, 0.5]], "relaxed_in": "AM05", "starting_structure": "a measured one from the Crystallography Open Database", "before_relaxation": {"space_group": "P4/mbm", "cell": {"a": 7.178, "c": 4.1}, "sites": [["Nd", "4g", 0.1831, 0.6831, 0], ["B", "4e", 0, 0, 0.2053], ["B", "4h", 0.4114, 0.9114, 0.5], ["B", "8j", 0.0392, 0.1749, 0.5]]}}, "measured": ["Measured at an unlisted temperature: a = 7.178 Å and c = 4.100 Å (Journal of Alloys and Compounds 316, 4, 2001; COD 1511491). The relaxed volume is 0.2% smaller. In the measured cell, the relaxed fractional coordinates put every atom within 0.01 Å of its measured place."], "notes_on_the_results": {"notes": ["Relaxed NdB₄: space group P4/mbm, 20 atoms in the primitive cell, 10.54 Å³ per atom, 5.91 g/cm³", "Neighbours: Nd has 18 B at 2.76 to 3.09 Å and 5 Nd (4 at 3.72 and 1 at 3.74 Å). B1 has 5 B (1 at 1.67 and 4 at 1.76 Å) and 4 Nd at 2.76 Å. B2 has 3 B (2 at 1.74 and 1 at 1.78 Å) and 6 Nd (4 at 2.91 and 2 at 3.09 Å). B3 has 5 B (1 at 1.74, 2 at 1.76 and 2 at 1.82 Å) and 4 Nd (2 at 2.79 and 2 at 2.85 Å).", "Formation energy: −0.584 eV per atom, from double hcp Nd (space group P6_3/mmc) and α-rhombohedral B (space group R-3m).", "Magnetism: no moments survive from a start with parallel spins. Nd's 4f moment is left out, since its 4f electrons are held in the core.", "Band gap (AM05): none, so it is a metal. Its electrons could fill whole bands, but these overlap the next by at least 0.86 eV. The density of states at the Fermi level, averaged over about 0.1 eV, is 0.09 per eV per atom."]}, "run_times": {"this_calculation": ["The learned potential PET-OMat, first guess at the structure, which DFT may not use (20 atoms): 8 s on 4 vCPUs (AMD EPYC).", "VASP, AM05 single point, 2 runs (20 atoms): 17 s (24 k-points, spin-polarised, light settings) and 30 s (216 k-points) on 32 vCPUs (Intel Xeon).", "The learned potential PET-OMat, finite-difference Hessian to precondition DFT's relaxation, 2 runs (20 atoms): 9 to 10 s each on 4 vCPUs (Intel Xeon).", "VASP, AM05 relaxation, 2 runs (20 atoms, 3 steps): 65 s (90 k-points) and 94 s (216 k-points) on 32 vCPUs (Intel Xeon).", "VASP, AM05 single point with band energies (20 atoms, 216 k-points, bands at 77 k-points): 76 s on 32 vCPUs (AMD EPYC).", "Together these used 2.5 vCPU-hours."]}}